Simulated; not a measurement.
{"formula": "TeSe3O9", "space_group": "Cc", "property": "refractive index and optical absorption", "method": {"name": "r²SCAN by independent particles, moved to HSE06's gap, without excitons, local fields, phonons or spin–orbit coupling", "program": "dft", "known_error": "In our tests on 54 crystals with direct gaps over 1.2 eV, it missed the refractive index measured below the gap by 3% on average, while Abbe numbers were about a quarter too high, and absorption near the edge was often only half the measured."}, "notes": ["If p, d or f levels of Te form a band edge, spin–orbit coupling mixes them, which can brighten a weak or forbidden transition, though not one that parity forbids, and can shrink the spread between polarisations.", "The onsets share the error of HSE06's gap. In our tests on 150 semiconductors to which it gave 1 to 4 eV, HSE06 missed the measured gap by 0.3 eV on average, and was up to about 1 eV too narrow in ionic ones.", "The remaining notes are on the crystal's structure and ground state.", "The gap in r²SCAN is typically 20 to 30% too narrow, by our tests."], "caution": "The crystal's structure or ground state is in some doubt; see the notes after the results.", "values": {"refractive_index_at_long_wavelengths": 1.99, "electronic_permittivity": 3.97, "refractive_index_at_589_nm": 2.06, "refractive_index_at_589_nm_by_polarisation": {"at 4° from a": 2.01, "along b": 2.08, "nearly perpendicular to the ab plane": 2.09}, "birefringence_at_long_wavelengths": 0.072, "birefringence_at_589_nm": 0.081, "abbe_number": 20, "onset_of_direct_absorption_at_1_per_μm_eV": 3.7, "onset_above_band_gap_eV": 0.04, "onset_of_direct_absorption_at_10_per_μm_eV": 3.84, "direct_absorption_at_589_nm_per_μm": 0, "efficiency_of_an_ideal_solar_cell_0.5_μm_thick_by_direct_absorption_percent": 0.5}, "structure": {"cell": {"a": 12.935, "b": 8.326, "c": 10.275, "beta": 135.71}, "sites": [["Te", "4a", 0, -0.0566, 0], ["Se", "4a", 0.074, 0.2531, 0.8427], ["Se", "4a", 0.1565, 0.2922, 0.2462], ["Se", "4a", 0.3238, 0.1433, 0.6599], ["O", "4a", 0.0299, 0.4193, 0.1717], ["O", "4a", 0.0587, 0.1014, 0.1817], ["O", "4a", 0.1019, 0.0631, 0.9497], ["O", "4a", 0.2004, 0.1573, 0.6852], ["O", "4a", 0.2494, 0.2951, 0.4947], ["O", "4a", 0.3125, 0.4926, 0.3046], ["O", "4a", 0.4665, 0.2447, 0.857], ["O", "4a", 0.4593, 0.1585, 0.3363], ["O", "4a", 0.451, 0.308, 0.1063]], "relaxed_in": "r²SCAN", "starting_structure": "a calculated one from the Alexandria database"}, "ground_state": {"method": "r²SCAN", "program": "dft", "energy_above_hull_meV_per_atom": 96, "magnetic_order": "none"}, "notes_on_the_results": {"notes": ["Every transition is moved up by 0.97 eV, which makes the least direct gap 3.70 eV, as in HSE06. The band gap in HSE06 is 3.66 eV, and without phonons nothing is absorbed between the two.", "The transition across r²SCAN's least direct gap, at Γ, is weak: its Kane energy 2|p|²/m is 0.18 eV, as a mean over polarisations. That is summed over the 2 transitions within about 0.03 eV of the lowest. The first transition at that point whose mean Kane energy is 1 eV or more lies 2.16 eV higher.", "Some polarisation reaches 1 per μm at 3.70 eV, and at 3.91 eV all of them do, a spread of 0.21 eV. The first polarisation lies along b and the last nearly perpendicular to the bc plane, 90° apart.", "Up to 11 eV, the mean ε₂, smoothed, has peaks of 1.5 at 4.0 eV, 2.6 at 5.0 eV and 5.0 at 6.9 eV.", "The remaining notes are on the crystal's structure and ground state.", "The crystal's relaxation moved far from the starting structure."]}, "run_times": {"this_property": ["HSE06 single point with band energies (26 atoms, 3×3×3 k-mesh, bands at 5 k-points): 53 s on 16 vCPUs (AMD EPYC).", "r²SCAN single point with independent-particle optics, 2 runs (26 atoms, 45 k-points): 54 s (1 k-point for the optics, 42 empty bands) and 17 min (81 empty bands) on 4 vCPUs (AMD EPYC).", "Together these used 85 vCPU-minutes."]}}